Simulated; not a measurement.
{"formula": "InV2O6", "space_group": "P-1", "property": "dielectric response", "method": {"name": "r²SCAN+U (U = 1 eV on V) finite displacements for the vibrations and the Born charges, by forces and Berry phases, and HSE06 perturbation theory for the electronic permittivity, at 0 K, in its magnetic order", "program": "dft", "known_error": "In our tests of this method on magnetic insulators in which HSE06 gave a value, most of them with a U, the electronic permittivity was typically 5% from the measured one (12 crystals, whose mean errors reached 10%), and the static one typically 7% (15, many measured at room temperature, whose mean errors reached 21%)."}, "notes": ["Perturbation theory here doesn't take r²SCAN with spin, so the electronic permittivity is HSE06's, on the same structure.", "The indices and the reflectance, at normal incidence, hold well below the gap and above the vibrations, and the polarisability is by Clausius and Mossotti's relation. A single permittivity is a mean over directions, and the single index and the reflectance follow from the mean electronic permittivity. The principal indices are listed lowest first, and the birefringence is their spread.", "Tensors have x along a and y in the plane of a and b, and a Born tensor is that of the atom at its site's listed position, with a row for each direction of the field. An element's sites are numbered in the structure's order.", "The listed frequencies are harmonic, at Γ and transverse, with each degenerate set given once. Stability away from Γ wasn't calculated.", "The remaining notes are on the crystal's structure and ground state.", "r²SCAN+U can choose the wrong magnetic order, or give one to a crystal that really has none.", "A U can give moments to a compound with one d electron that really has none, as it does the metal SrVO₃, and VO₂, whose ions really pair.", "With a U, an order of the d orbitals can distort a crystal far more than it really does."], "caution": "Some of these results are doubtful; see the notes after them.", "values": {"static_permittivity": 22.4, "electronic_permittivity": 5.36, "ionic_permittivity": 17.1, "refractive_index": 2.31, "principal_refractive_indices": [2.137, 2.36, 2.436], "birefringence": 0.299, "reflectance_below_the_gap": 0.157, "electronic_polarisability_Å3_per_formula_unit": 14.6, "static_permittivity_tensor": [[28.9, -7.9, -0.9], [-7.9, 19.2, -2.7], [-0.9, -2.7, 19.2]], "electronic_permittivity_tensor": [[5.54, -0.18, -0.21], [-0.18, 4.86, -0.48], [-0.21, -0.48, 5.67]], "born_charges_e": [{"site": "In1", "mean": 3.85, "tensor": [[3.86, 0.8, 0.48], [-0.43, 4.15, -0.37], [-0.04, 0.45, 3.55]]}, {"site": "In2", "mean": 4.01, "tensor": [[4.05, 0.89, 0.41], [-0.62, 3.91, 0.26], [-0.15, 0.62, 4.07]]}, {"site": "V1", "mean": 5.91, "tensor": [[5.88, -0.86, -0.84], [-0.16, 5.0, -0.87], [-0.29, -0.94, 6.85]]}, {"site": "V2", "mean": 4.84, "tensor": [[5.92, -0.69, 0.07], [0.14, 3.97, -0.37], [0.02, -0.93, 4.63]]}, {"site": "O1", "mean": -2.9, "tensor": [[-2.5, -0.98, 1.15], [-1.33, -1.9, 1.0], [1.36, 1.36, -4.29]]}, {"site": "O2", "mean": -2.64, "tensor": [[-1.75, -0.53, 0.82], [-0.76, -1.45, 0.85], [0.42, 0.7, -4.72]]}, {"site": "O3", "mean": -2.21, "tensor": [[-2.14, 0.98, 0.24], [0.95, -2.81, 0.02], [0.25, 0.12, -1.68]]}, {"site": "O4", "mean": -2.32, "tensor": [[-1.99, 1.29, 0.38], [1.43, -3.36, -0.07], [0.43, -0.2, -1.6]]}, {"site": "O5", "mean": -2.36, "tensor": [[-3.65, -0.07, -1.04], [0.12, -1.84, -0.22], [-0.93, -0.27, -1.59]]}, {"site": "O6", "mean": -2.26, "tensor": [[-3.73, 0.01, -1.23], [0.15, -1.64, -0.28], [-1.17, -0.37, -1.41]]}], "infrared_active_frequencies_cm-1": [93, 128, 133, 138, 158, 172, 205, 223, 257, 271, 285, 290, 332, 337, 355, 398, 407, 426, 474, 483, 492, 576, 613, 732, 758, 803, 832], "permittivity_that_each_adds": [0.12, 4.2, 0.29, 1.08, 0.28, 2.04, 0.49, 0.17, 0.3, 0.11, 0.5, 1.21, 0.16, 0.88, 0.29, 0.14, 0.26, 0.5, 0.49, 0.35, 0.21, 1.56, 0.77, 0.11, 0.31, 0.24, 0.01], "other_optical_frequencies_cm-1": [145, 188, 197, 201, 217, 246, 252, 255, 279, 288, 346, 362, 391, 393, 459, 469, 501, 503, 583, 709, 717, 756, 836, 843], "highest_polar_longitudinal_frequency_cm-1": 940}, "structure": {"cell": {"a": 5.045, "b": 6.643, "c": 7.137, "alpha": 105.61, "beta": 110.63, "gamma": 99.75}, "sites": [["In", "1a", 0, 0, 0], ["In", "1b", 0, 0, 0.5], ["V", "2i", 0.2652, 0.6351, 0.2247], ["V", "2i", 0.2727, 0.6261, 0.7238], ["O", "2i", 0.1616, 0.5759, 0.426], ["O", "2i", 0.1704, 0.5758, 0.9441], ["O", "2i", 0.1771, 0.8845, 0.7637], ["O", "2i", 0.2101, 0.89, 0.275], ["O", "2i", 0.3481, 0.2989, 0.1612], ["O", "2i", 0.3545, 0.3047, 0.6649]], "relaxed_in": "r²SCAN+U (U = 1 eV on V)", "starting_structure": "a calculated one from the Alexandria database"}, "ground_state": {"method": "r²SCAN+U", "program": "dft", "energy_above_hull_meV_per_atom": 34, "magnetic_order": "antiferromagnetic", "kind_of_order_is_decided_in_this_method": false}, "notes_on_the_results": {"notes": ["Of the 17.1 that the ions add to the mean permittivity, 4.20 comes from the vibration at 128 cm⁻¹ (kinetic energy 59% In, 26% O and 16% V), 2.04 from that at 172 cm⁻¹ (54% In and 37% O) and 1.56 from that at 576 cm⁻¹ (70% O and 30% V). The lowest vibration that adds 0.1 or more is at 93 cm⁻¹ (86% In and 12% O), and adds 0.12. The polar vibrations' mean frequency, weighted by what each adds and taken over inverse squares, is 186 cm⁻¹.", "The lowest optical vibration's kinetic energy is 86% In and 12% O, and the highest one's 88% O and 12% V.", "Where the gap without exact exchange is narrow or closed, as it is here, HSE06's electronic permittivity can be far off.", "The structure's symmetry forbids piezoelectricity.", "A comparison in PBEsol, with a U of 2.4 eV on V, on the crystal relaxed again, gave no result. One of its runs stopped before its end. That relaxation, and any run in PBEsol with phonons or Berry phases, count in this record's times, but not in its values.", "The remaining notes are on the crystal's structure and ground state.", "The crystal's relaxation began in space group C2/m with 9 atoms in the primitive cell, and didn't keep that symmetry.", "Against the structure on which the magnetic orders were first compared, the lowest one's relaxation shifts atoms by up to 0.09 Å."]}, "run_times": {"this_property": ["r²SCAN+U finite-difference Γ-point phonons with their ground state (36 atoms, 60 k-points, spin-polarised): 2.1 h on 16 vCPUs (AMD EPYC).", "r²SCAN+U single point with Berry-phase polarisation, 55 runs (36 atoms, 144 k-points, spin-polarised): 8.7 to 24 min each on 16 vCPUs (AMD EPYC), summing to 13 h.", "HSE06 single point (36 atoms, 24 k-points, spin-polarised): 23 min on 16 vCPUs (AMD EPYC).", "HSE06 DFPT permittivity and Born charges with their ground state (36 atoms, 24 k-points, spin-polarised): 2.0 h on 32 vCPUs (AMD EPYC).", "PBEsol+U single point, 4 runs (36 atoms, spin-polarised): from 12 s (24 k-points) to 33 s (128 k-points) on 16 vCPUs (AMD EPYC), summing to 92 s.", "PBEsol+U search for the lowest filling of the orbitals (36 atoms, 6 k-points, spin-polarised, light settings): 3.5 min on 4 vCPUs (AMD EPYC).", "PBEsol+U relaxation (36 atoms, 48 k-points, spin-polarised, 9 steps): 50 s on 16 vCPUs (AMD EPYC).", "PBEsol+U single point with band energies, 3 runs (36 atoms, 120 k-points, spin-polarised): from 38 s (bands at 30 k-points) to 81 s (bands at 175 k-points) on 16 vCPUs (AMD EPYC), summing to 2.9 min.", "PBEsol+U DFPT Γ-point phonons, permittivity and Born charges with their ground state, unfinished (36 atoms, 60 k-points, spin-polarised): 4.0 h on 16 vCPUs (AMD EPYC).", "Together these used 371 vCPU-hours."]}}